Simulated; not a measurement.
{"formula": "PrZn3P3", "space_group": "P6_3/mmc", "property": "refractive index and optical absorption", "method": {"name": "r²SCAN by independent particles, moved to HSE06's gap, without excitons, local fields, phonons or spin–orbit coupling", "program": "our DFT code"}, "notes": ["The 4f electrons of Pr are held in the core, so every transition from or to them is missing, and the real crystal can absorb light below these onsets.", "The onsets share the error of HSE06's gap. In our tests on six semiconductors with 4f electrons in the core, HSE06's gap was narrower than the measured one, mostly an edge of absorption, by 0.35 eV on average and by up to 0.6.", "The remaining notes are on the crystal's structure and ground state.", "Pr is calculated as trivalent, with its 4f electrons held in the core, so their moment and levels are left out. Its PAW file is pslibrary's, regenerated with an added f projector that was set by agreement with VASP."], "caution": "The crystal's structure or ground state is in some doubt; see the notes after the results.", "values": {"refractive_index_at_long_wavelengths": 3.43, "electronic_permittivity": 11.8, "refractive_index_at_589_nm": 4.4, "refractive_index_at_589_nm_by_polarisation": {"across c": 4.26, "along c": 4.68}, "birefringence_at_long_wavelengths": 0.085, "birefringence_at_589_nm": 0.422, "abbe_number": null, "onset_of_direct_absorption_at_1_per_μm_eV": 1.8, "onset_above_band_gap_eV": 1.34, "onset_of_direct_absorption_at_10_per_μm_eV": 2.02, "direct_absorption_at_589_nm_per_μm": 14, "efficiency_of_an_ideal_solar_cell_0.5_μm_thick_by_direct_absorption_percent": 3.2}, "structure": {"cell": {"a": 4.032, "c": 20.11}, "sites": [["Pr", "2a", 0, 0, 0], ["Zn", "2c", "1/3", "2/3", 0.25], ["Zn", "4f", "1/3", "2/3", 0.6308], ["P", "2d", "1/3", "2/3", 0.75], ["P", "4f", "1/3", "2/3", 0.0895]], "relaxed_in": "r²SCAN", "starting_structure": "a measured one from the Crystallography Open Database"}, "ground_state": {"method": "r²SCAN", "program": "our DFT code", "energy_above_hull_meV_per_atom": 0, "magnetic_order_without_4f_moments": "none"}, "notes_on_the_results": {"notes": ["Every transition is moved up by 0.44 eV, which makes the least direct gap 1.64 eV, as in HSE06. The band gap in HSE06 is 0.46 eV, and without phonons nothing is absorbed between the two.", "The transition across r²SCAN's least direct gap, at Γ, is weak: its Kane energy 2|p|²/m is 0.35 eV, as a mean over polarisations (0.53 across c and 0.00 along c). That is summed over the 2 transitions within about 0.03 eV of the lowest. The first transition at that point whose mean Kane energy is 1 eV or more lies 0.35 eV higher.", "Some polarisation reaches 1 per μm at 1.79 eV, and at 1.88 eV all of them do, a spread of 0.09 eV. By axis, it is first reached at 1.79 eV across c and 1.88 eV along c.", "Up to 9 eV, the mean ε₂, smoothed, has peaks of 18 at 3.1 eV and 15 at 4.9 eV.", "Light of 589 nm lies above the direct gap, so the index there is the real part of a complex one, which we haven't tested and which can change fast with the wavelength. The mean index doesn't rise from 656 nm to 486, where it is 4.36 and 4.14, so it has no Abbe number.", "Sunlight (AM1.5G) offers 66.8 mA/cm² above the band gap of 0.46 eV, of which a film 500 nm thick on a mirror, with no reflection at its front, absorbs 20.1 by direct transitions. With only the radiative loss of a perfect absorber with that gap, a film's efficiency would be 3.2%. With so indirect a gap a real film also absorbs with a phonon's help, as silicon does, and could be far more efficient.", "The remaining notes are on the crystal's structure and ground state.", "In r²SCAN, a gap as narrow as this crystal's is often half the real one, or less."], "on_the_method": {"known_error": "We have no test with 4f electrons held in the core, and in our tests on 54 other crystals with direct gaps over 1.2 eV, it missed the refractive index measured below the gap by 3% on average."}}, "run_times": {"this_property": ["Our DFT code, HSE06 single point with band energies (14 atoms, 98 k-points, bands at 3 k-points): 2.3 min on 16 vCPUs (AMD EPYC).", "Our DFT code, r²SCAN single point with independent-particle optics, 2 runs (14 atoms, 162 k-points): 15 s (1 k-point for the optics, 30 empty bands) and 3.8 min (65 empty bands) on 4 vCPUs (AMD EPYC).", "Together these used 53 vCPU-minutes."]}}